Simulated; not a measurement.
{"formula": "Ca5PuN4", "space_group": "C2/m", "property": "effective masses", "method": {"name": "r²SCAN without spin–orbit coupling or phonons, as the bare bands' conductivity masses, averaged over each edge's carriers at 300 K", "program": "The DFT code and BoltzTraP2 26.3.1", "known_error": "We have no test on magnets or on bands as narrow as its electrons', whose masses depend strongly on the functional, and whose real carriers often hop as small polarons."}, "notes": ["A carrier's mass is the harmonic mean over directions.", "The distance to the next band is the least at one k-point, among the states within 0.1 eV of the edge.", "The masses are averaged over magnetic domains.", "The moments are held in their order, which a real crystal may have lost at 300 K. Another order, even of nearly the same energy, can halve or double a heavy mass.", "In reality an actinide's 5f bands are much changed by spin–orbit coupling and by correlation, which are left out, so the figures for any edge that is made of them are only a rough guide.", "The remaining notes are on the crystal's structure and ground state.", "A partly filled 5f shell has several states in r²SCAN, and a calculation can end in one that is up to 0.1 eV per atom above the lowest, with another gap and another ranking of the magnetic orders.", "r²SCAN puts the filled 5f levels of plutonium too high and the empty ones too low, so the real gap may be much wider than r²SCAN's.", "With spin–orbit coupling a gap in r²SCAN is usually too narrow, so it needn't be nearer the real one than the gap without.", "r²SCAN can choose the wrong magnetic order, or give one to a crystal that really has none."], "caution": "Some of these results are doubtful; see the notes after them.", "structure": {"cell": {"a": 15.343, "b": 3.552, "c": 7.172, "beta": 102.3}, "sites": [["Ca", "2a", 0, 0, 0], ["Ca", "4i", 0.3326, 0, 0.6411], ["Ca", "4i", 0.3421, 0, 0.2014], ["Pu", "2c", 0, 0, 0.5], ["N", "4i", 0.1578, 0, 0.5782], ["N", "4i", 0.4988, 0, 0.7357]], "relaxed_in": "r²SCAN", "starting_structure": "a calculated one from the Alexandria database"}, "values": {"electron_mass_mₑ": 3.6, "electron_masses_by_direction_mₑ": {"along b": 2.1, "at 2° from a": 3.4, "at 2° from the normal to the ab plane": 18}, "electron_density_of_states_mass_mₑ": 6.3, "effective_density_of_conduction_states_at_300_K_per_cm3": 4e+20, "distance_to_the_next_conduction_band_of_its_spin_eV": 0.23, "hole_mass_mₑ": 1.6, "hole_masses_by_direction_mₑ": {"along b": 0.8, "at 15° from the normal to the ab plane": 2.5, "at 15° from a": 3.8}, "hole_density_of_states_mass_mₑ": 3.9, "effective_density_of_valence_states_at_300_K_per_cm3": 1.9e+20, "distance_to_the_next_valence_band_of_its_spin_eV": 0.03}, "ground_state": {"method": "r²SCAN", "program": "dft", "energy_above_hull_meV_per_atom": 46, "magnetic_order": "antiferromagnetic"}, "notes_on_the_results": {"notes": ["Spin–orbit coupling, which is left out, takes much of r²SCAN's gap, so the real masses may be far from these, and even several times lighter.", "The magnetic cell is twice as large as the crystal's primitive cell. That folds the bands, so the next band can be the same one, brought from another wavevector.", "The remaining notes are on the crystal's structure and ground state.", "The ground state's moments on plutonium are the spins alone, without the orbital moments that spin–orbit coupling brings. The real moments on plutonium, and their order, may be quite different, or they may vanish.", "In its magnetic order, a distortion strains the crystal by up to 0.2%, which is averaged out in the structure that is given."]}, "run_times": {"this_property": ["r²SCAN single point with band energies, 6 runs (20 atoms, 120 k-points, spin-polarised): from 93 s (bands at 1 k-point) to 7.2 min (bands at 320 k-points) on 16 vCPUs (Intel Xeon), summing to 25 min.", "BoltzTraP2, band interpolation and Boltzmann transport (20 atoms, 16 bands, 612 irreducible k-points): 9 s on 4 vCPUs (AMD EPYC).", "Together these used 6.6 vCPU-hours."]}}